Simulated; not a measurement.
{"material": "amorphous SiO₂/largely crystalline HfO₂ with an oxide layer of 50% Ca and 50% Ga", "family": "dipole layers between amorphous silica and largely crystalline hafnia", "design": {"dopant": "Ca", "codopant": "Ga", "share": 50}, "added_cations_1e14_per_cm2": {"Ca": 3.63, "Ga": 3.63}, "method": "Learned potentials made this structure. NEP89 quenched the two films, and PET-MAD relaxed them, and then, with every mass set to 25 u, melted the middle of the stack at 5000 K, held it at 3200 K for 4.5 ps, cooled it to 1400 K in 9 ps and then to 100 K, and relaxed it. r²SCAN at 500 eV (PAW, Γ point, dipole correction) then relaxed it for up to 12 steps, towards 0.12 eV/Å. Atoms tagged 0 stayed where the potentials put them, and those tagged 2 moved as one body. The undoped stacks' and crystalline oxides' values were calculated beforehand in the DFT code, with the same PAW files. A threshold shift is the vacuum step of a blank, which is the same stack with a layer of HfO₂, less this stack's.", "check_against_measurements": "This method missed its check: for six elements, differences between mean shifts were 0.32 V off, where 0.25 was allowed and predicting no change gives 0.44. That supports a large change's direction, and not its size. The other quantities are unchecked. No measured shift was compared for Ca. No measured shift was compared for Ga.", "limits": "There is no silicon channel, gate metal or fixed charge, and the layer was put at the interface by hand. The potentials have no explicit long-range electrostatics. PET-MAD's energies favour large dipoles more than r²SCAN's do, so it probably exaggerates differences between layers. The slab's free faces can set its gap. The melt's height is fixed by an assumed volume for each oxide, which the added thickness mostly repeats.", "note": "This is one small glass. Its step scatters from glass to glass by 0.6 to 1.2 V, depending on the layer, so only the mean of many is a prediction. A state's shares are as the DFT code divides it among the atoms, and another division would give other shares.", "zero_of_the_shifts": "The blank only adds HfO₂ to HfO₂, which should shift nothing, yet its vacuum step lies 0.26 ± 0.05 V from that of the stack with no layer, for an unknown cause. So the zero of these shifts is unsure by about that much, and those from the blank were mostly more negative than the measured ones.", "threshold_shift_of_all_cells_V": {"mean": -0.454, "standard_error": 0.081, "cells": 127, "mean_from_the_stack_with_no_layer": -0.193}, "r2SCAN": {"vacuum_step_hafnia_less_silica_eV": -0.361, "slab_gap_eV": 4.115, "highest_filled_state_shares": {"O": 0.96, "Si": 0.0, "Hf": 0.04, "Ca": 0.0, "Ga": 0.0}, "lowest_empty_state_shares": {"O": 0.62, "Si": 0.16, "Hf": 0.08, "Ca": 0.06, "Ga": 0.1}, "threshold_shift_V": -1.022, "largest_force_left_eV_per_angstrom": 0.407, "dopants": {"Ca": {"effective_coordination_number": 4.54, "oxygen_bond_angstrom": 2.33, "share_of_its_oxygens_on_Si": 0.74, "share_of_its_oxygens_on_Hf": 0.37}, "Ga": {"effective_coordination_number": 3.99, "oxygen_bond_angstrom": 1.873, "share_of_its_oxygens_on_Si": 0.33, "share_of_its_oxygens_on_Hf": 0.67}}, "Si_O_Si_bridges": 42, "oxygens_on_one_Si": 12, "O_O_bonds": 0}, "structure_from_the_learned_potentials": {"cell_angstrom": [10.5, 10.5, 29.0], "elements": "O O O O O O O O Si O Si O O O Si O Si O O Si O Si O O Si Si Si O O O Si O O O Si O Si O O O Si O O O O O O O O Si Si Si Si O Si O O O O Si O O Si O Si O Si O O O Si Si Hf O O Hf Hf O O O O Hf O O O O O Hf O Hf O O O O Hf O O Hf O Hf O Hf O O O O O O Hf O O O O Hf Hf Hf O Hf O O Hf O O O Hf O Hf O O O Hf Hf O O Hf O Hf O O O Hf O Hf O Ca O Ga Ca Ga O O Ga Ca O O Ga O Ca O O O O", "tags": "001010101101101100101000000111100101010101101000101000101111001110101011212122221212212111121121211212122211222212112122112122122122112111121211111111111111111111", "positions_angstrom": [[5.346, 7.885, 5.74], [6.791, 5.822, 6.141], [8.078, 7.366, 11.726], [0.037, 2.566, 6.956], [5.784, 6.393, 12.047], [3.437, 4.273, 8.375], [8.2, 4.865, 12.388], [1.665, 0.792, 5.988], [2.569, 0.812, 14.028], [7.482, 0.199, 10.943], [1.586, 2.216, 6.75], [7.234, 5.32, 10.037], [1.53, 9.48, 10.633], [2.336, 8.826, 7.486], [7.772, 10.008, 9.504], [1.813, 3.058, 10.389], [7.77, 0.373, 6.589], [4.191, 5.452, 6.117], [4.351, 3.615, 12.115], [1.474, 7.513, 7.963], [6.652, 2.749, 10.835], [8.383, 5.905, 6.41], [7.542, 0.557, 8.184], [5.347, 9.317, 7.937], [9.937, 8.491, 6.2], [5.214, 8.133, 9.051], [2.143, 9.734, 6.125], [0.153, 3.553, 12.291], [8.738, 7.809, 14.267], [4.092, 8.373, 10.189], [10.47, 9.94, 10.934], [5.153, 6.782, 8.136], [8.458, 3.424, 8.276], [3.603, 1.773, 14.87], [2.932, 2.97, 9.19], [5.383, 1.141, 12.06], [5.375, 6.476, 6.539], [10.031, 9.023, 12.218], [8.534, 5.994, 8.035], [2.694, 7.519, 12.158], [9.028, 3.075, 6.778], [6.522, 9.686, 14.094], [9.752, 4.842, 10.22], [8.937, 9.77, 6.29], [10.309, 6.288, 12.509], [9.098, 7.178, 5.664], [3.725, 9.862, 5.684], [1.899, 6.135, 7.183], [9.38, 9.667, 9.703], [8.52, 4.809, 9.146], [7.224, 5.924, 11.554], [2.922, 4.879, 6.944], [5.168, 9.394, 6.308], [10.449, 7.977, 7.655], [9.336, 7.636, 12.774], [0.84, 8.941, 5.421], [6.719, 8.652, 9.703], [0.066, 1.062, 11.162], [7.726, 1.759, 13.204], [1.031, 2.314, 11.639], [6.382, 10.398, 5.875], [2.355, 1.893, 8.137], [2.489, 8.166, 10.684], [4.248, 2.279, 9.815], [7.063, 1.508, 11.826], [8.192, 1.866, 6.081], [5.033, 2.554, 11.198], [2.261, 3.598, 6.152], [1.834, 7.21, 9.528], [8.988, 4.465, 5.926], [9.768, 4.855, 11.873], [4.094, 5.635, 15.94], [3.94, 2.379, 23.154], [9.577, 8.202, 16.814], [2.651, 4.132, 23.524], [5.62, 7.749, 18.096], [1.274, 4.131, 22.054], [0.152, 9.382, 21.757], [7.932, 5.874, 21.563], [7.926, 9.376, 21.562], [3.337, 9.908, 13.643], [3.936, 9.379, 23.154], [6.798, 5.836, 17.998], [5.405, 5.88, 21.756], [5.091, 7.629, 23.575], [4.454, 9.47, 17.827], [2.678, 9.38, 21.571], [0.504, 9.554, 16.019], [4.028, 4.206, 19.309], [0.198, 4.03, 18.184], [6.942, 2.475, 18.265], [7.896, 7.628, 23.515], [8.997, 0.819, 18.838], [6.498, 7.686, 16.205], [1.274, 7.632, 22.056], [9.302, 7.725, 19.603], [2.646, 0.63, 23.525], [2.875, 9.46, 19.359], [1.532, 7.632, 19.916], [3.942, 5.879, 23.152], [4.45, 2.337, 17.551], [6.525, 4.131, 22.049], [4.074, 0.713, 19.552], [10.337, 7.632, 23.579], [5.092, 4.13, 23.576], [2.648, 7.632, 23.527], [1.492, 4.017, 19.925], [5.453, 4.695, 16.066], [9.185, 9.379, 23.146], [2.682, 5.883, 21.57], [0.154, 2.382, 21.758], [5.401, 9.382, 21.759], [4.035, 7.654, 19.566], [9.187, 2.381, 23.147], [5.666, 0.634, 18.189], [7.596, 9.266, 15.618], [5.088, 0.631, 23.578], [2.808, 2.319, 19.434], [7.895, 0.632, 23.511], [10.335, 0.63, 23.575], [0.244, 7.41, 18.253], [6.711, 0.463, 19.965], [7.898, 4.133, 23.524], [6.784, 7.653, 19.868], [6.518, 0.631, 22.046], [7.929, 2.388, 21.563], [8.206, 9.489, 19.517], [0.157, 5.882, 21.762], [10.339, 4.129, 23.577], [1.615, 0.648, 19.911], [1.272, 0.631, 22.054], [9.186, 5.878, 23.149], [9.258, 3.914, 19.623], [9.482, 5.734, 17.881], [6.521, 7.631, 22.045], [4.095, 6.325, 17.453], [2.926, 5.953, 19.404], [1.466, 9.134, 17.783], [9.25, 0.078, 15.902], [2.68, 2.377, 21.572], [8.126, 5.804, 19.5], [5.402, 2.382, 21.758], [5.677, 4.068, 18.132], [6.703, 4.31, 19.977], [6.064, 8.799, 12.171], [1.365, 0.561, 15.054], [2.783, 8.171, 13.986], [5.851, 1.338, 14.407], [3.089, 2.818, 16.298], [1.239, 8.166, 14.87], [6.839, 0.784, 16.36], [8.191, 2.386, 19.674], [3.851, 5.536, 12.732], [1.466, 5.776, 18.007], [1.799, 2.681, 17.656], [8.58, 1.452, 16.954], [2.911, 4.538, 15.695], [8.09, 6.149, 16.025], [7.042, 9.391, 17.934], [2.056, 1.662, 12.711], [3.896, 6.752, 14.713], [9.502, 3.01, 16.952]]}, "structure_after_r2SCAN": {"cell_angstrom": [10.5, 10.5, 29.0], "elements": "O O O O O O O O Si O Si O O O Si O Si O O Si O Si O O Si Si Si O O O Si O O O Si O Si O O O Si O O O O O O O O Si Si Si Si O Si O O O O Si O O Si O Si O Si O O O Si Si Hf O O Hf Hf O O O O Hf O O O O O Hf O Hf O O O O Hf O O Hf O Hf O Hf O O O O O O Hf O O O O Hf Hf Hf O Hf O O Hf O O O Hf O Hf O O O Hf Hf O O Hf O Hf O O O Hf O Hf O Ca O Ga Ca Ga O O Ga Ca O O Ga O Ca O O O O", "tags": "001010101101101100101000000111100101010101101000101000101111001110101011212122221212212111121121211212122211222212112122112122122122112111121211111111111111111111", "positions_angstrom": [[5.346, 7.885, 5.74], [6.791, 5.822, 6.141], [8.21, 7.455, 11.596], [0.037, 2.566, 6.956], [5.84, 6.622, 11.983], [3.437, 4.273, 8.375], [8.207, 5.023, 12.424], [1.665, 0.792, 5.988], [2.877, 0.903, 13.72], [7.531, 0.145, 10.9], [1.586, 2.216, 6.75], [7.249, 5.355, 10.042], [1.58, 9.586, 10.445], [2.336, 8.826, 7.486], [7.791, 9.966, 9.459], [1.805, 3.168, 10.344], [7.77, 0.373, 6.589], [4.191, 5.452, 6.117], [4.657, 3.855, 11.737], [1.474, 7.513, 7.963], [6.785, 2.682, 10.406], [8.383, 5.905, 6.41], [7.542, 0.557, 8.184], [5.347, 9.317, 7.937], [9.937, 8.491, 6.2], [5.214, 8.133, 9.051], [2.143, 9.734, 6.125], [0.162, 3.588, 12.278], [8.913, 7.961, 14.122], [4.074, 8.426, 10.144], [10.521, 10.017, 10.776], [5.153, 6.782, 8.136], [8.458, 3.424, 8.276], [3.968, 1.935, 14.34], [2.932, 2.97, 9.19], [5.564, 1.35, 11.941], [5.375, 6.476, 6.539], [10.176, 9.089, 12.069], [8.534, 5.994, 8.035], [2.63, 7.568, 12.049], [9.028, 3.075, 6.778], [6.687, 10.079, 13.789], [9.745, 4.832, 10.22], [8.937, 9.77, 6.29], [10.384, 6.327, 12.44], [9.098, 7.178, 5.664], [3.725, 9.862, 5.684], [1.899, 6.135, 7.183], [9.415, 9.683, 9.588], [8.52, 4.809, 9.146], [7.26, 6.083, 11.506], [2.922, 4.879, 6.944], [5.168, 9.394, 6.308], [10.449, 7.977, 7.655], [9.464, 7.724, 12.621], [0.84, 8.941, 5.421], [6.729, 8.632, 9.671], [0.066, 1.139, 11.002], [8.004, 2.11, 12.809], [1.011, 2.375, 11.546], [6.382, 10.398, 5.875], [2.355, 1.893, 8.137], [2.472, 8.236, 10.597], [4.225, 2.188, 9.743], [7.231, 1.599, 11.564], [8.192, 1.866, 6.081], [5.208, 2.648, 10.931], [2.261, 3.598, 6.152], [1.814, 7.211, 9.518], [8.988, 4.465, 5.926], [9.773, 4.896, 11.867], [4.444, 5.742, 15.429], [4.276, 2.557, 22.581], [9.773, 8.971, 17.028], [2.987, 4.31, 22.951], [5.887, 7.927, 17.57], [1.61, 4.309, 21.481], [0.488, 9.559, 21.184], [8.268, 6.052, 20.99], [8.262, 9.554, 20.99], [3.51, 9.945, 13.3], [4.273, 9.557, 22.581], [7.078, 6.008, 17.436], [5.741, 6.058, 21.183], [5.427, 7.807, 23.002], [4.726, 9.666, 17.324], [3.014, 9.557, 20.998], [0.734, 9.861, 15.74], [4.313, 4.326, 18.902], [0.476, 4.29, 17.563], [7.15, 2.708, 17.826], [8.232, 7.806, 22.942], [9.333, 1.055, 18.192], [6.657, 7.857, 15.658], [1.61, 7.81, 21.483], [9.653, 7.767, 19.265], [2.982, 0.807, 22.952], [3.23, 9.651, 18.823], [1.867, 7.759, 19.39], [4.278, 6.057, 22.579], [4.742, 2.58, 16.969], [6.862, 4.308, 21.476], [4.401, 0.954, 19.017], [10.673, 7.81, 23.006], [5.429, 4.308, 23.003], [2.984, 7.81, 22.954], [1.759, 4.227, 19.334], [5.856, 4.891, 15.365], [9.521, 9.557, 22.574], [3.018, 6.061, 20.997], [0.491, 2.559, 21.185], [5.737, 9.559, 21.186], [4.337, 7.779, 18.981], [9.523, 2.558, 22.574], [5.989, 0.85, 17.707], [7.775, 9.51, 15.223], [5.424, 0.808, 23.005], [3.075, 2.505, 18.882], [8.231, 0.81, 22.938], [10.671, 0.808, 23.002], [0.548, 7.621, 17.849], [7.12, 0.622, 19.386], [8.234, 4.31, 22.951], [7.139, 7.868, 19.244], [6.854, 0.809, 21.473], [8.265, 2.566, 20.99], [8.584, 9.563, 18.829], [0.494, 6.06, 21.19], [10.676, 4.306, 23.004], [1.927, 0.834, 19.328], [1.608, 0.809, 21.481], [9.523, 6.056, 22.576], [9.525, 4.114, 18.982], [9.768, 6.034, 17.258], [6.857, 7.809, 21.472], [4.465, 6.212, 17.011], [3.201, 6.074, 18.867], [1.854, 9.282, 17.342], [9.536, 0.285, 15.218], [3.016, 2.555, 20.999], [8.44, 6.0, 18.924], [5.738, 2.559, 21.185], [5.921, 4.292, 17.694], [6.975, 4.566, 19.43], [5.844, 9.088, 12.132], [1.848, 0.765, 14.948], [2.852, 8.273, 13.799], [6.234, 1.957, 14.163], [3.349, 2.959, 15.754], [1.281, 8.364, 14.649], [7.209, 1.079, 15.923], [8.512, 2.529, 19.098], [3.88, 5.598, 12.513], [1.776, 5.989, 17.417], [2.066, 2.931, 17.085], [8.967, 1.663, 16.36], [3.294, 4.657, 15.017], [7.952, 6.067, 15.333], [7.222, 9.596, 17.355], [2.115, 1.674, 12.494], [4.09, 6.997, 14.405], [9.775, 3.275, 16.307]]}, "run_times": ["melt and quench of 2 cells with the learned potential PET-MAD, 64 runs (162 atoms): 1,924 to 5,153 s each on 4 vCPUs (AMD EPYC, Intel Xeon).", "r²SCAN relaxation, 127 runs (162 atoms): 104 to 951 s each on 16 vCPUs (AMD EPYC, Intel Xeon).", "HSE06 single point, 4 runs (162 atoms): 453 to 1,264 s each on 16 vCPUs (AMD EPYC, Intel Xeon)."]}